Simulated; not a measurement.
{"formula": "Pr(HCO2)3", "space_group": "R3m", "property": "refractive index and optical absorption", "method": {"name": "r²SCAN by independent particles, moved to HSE06's gap, without excitons, local fields, phonons or spin–orbit coupling", "program": "our DFT code"}, "notes": ["The 4f electrons of Pr are held in the core, so every transition from or to them is missing, and the real crystal can absorb light below these onsets.", "The onsets share the error of HSE06's gap. In our tests on 19 crystals other than halides to which it gave over 6 eV, HSE06 missed the measured gap, mostly an edge of absorption, by 0.65 eV on average, and was usually too narrow.", "Coordinates of k are in the reciprocal axes of the conventional cell.", "The remaining notes are on the crystal's structure and ground state.", "Pr is calculated as trivalent, with its 4f electrons held in the core, so their moment and levels are left out. Its PAW file is pslibrary's, regenerated with an added f projector that was set by agreement with VASP.", "Pr's filled 4f level can really lie above the anions' bands, and narrow the gap greatly.", "The gap in r²SCAN is usually too narrow, unless a real 4f level lies inside it."], "values": {"refractive_index_at_long_wavelengths": 1.69, "electronic_permittivity": 2.87, "refractive_index_at_589_nm": 1.71, "refractive_index_at_589_nm_by_polarisation": {"across c": 1.72, "along c": 1.7}, "birefringence_at_long_wavelengths": 0.014, "birefringence_at_589_nm": 0.018, "abbe_number": 53, "onset_of_direct_absorption_at_1_per_μm_eV": 6.25, "onset_above_band_gap_eV": 0.18, "onset_of_direct_absorption_at_10_per_μm_eV": 7.07, "direct_absorption_at_589_nm_per_μm": 0, "efficiency_of_an_ideal_solar_cell_0.5_μm_thick_by_direct_absorption_percent": 0.0}, "structure": {"cell": {"a": 10.645, "c": 4.115}, "sites": [["Pr", "3a", 0, 0, 0], ["H", "9b", 0.1613, 0.8387, 0.4599], ["C", "9b", 0.1803, 0.8197, 0.207], ["O", "9b", 0.1345, 0.8655, 0.9827], ["O", "9b", 0.2483, 0.7517, 0.1633]], "relaxed_in": "r²SCAN", "starting_structure": "a measured one from the Crystallography Open Database"}, "ground_state": {"method": "r²SCAN", "program": "our DFT code", "energy_above_hull_meV_per_atom": 120, "magnetic_order_without_4f_moments": "none"}, "notes_on_the_results": {"notes": ["Every transition is moved up by 1.30 eV, which makes the least direct gap 6.08 eV, as in HSE06. That is also its band gap, to within 0.02 eV.", "The transition across r²SCAN's least direct gap, at the zone-boundary point k = (0, 1, 0.5), is weak: its Kane energy 2|p|²/m is 0.19 eV, as a mean over polarisations. Several states lie at each end, and the Kane energy is summed over those at one end. The first transition at that point whose mean Kane energy is 1 eV or more lies 0.91 eV higher.", "Some polarisation reaches 1 per μm at 6.20 eV, and at 6.32 eV all of them do, a spread of 0.12 eV. By axis, it is first reached at 6.32 eV across c and 6.20 eV along c.", "Up to 13 eV, the mean ε₂, smoothed, has peaks of 3.9 at 7.9 eV, 3.0 at 8.8 eV, 3.2 at 10.0 eV and 2.7 at 11.2 eV."], "on_the_method": {"known_error": "We have no test with 4f electrons held in the core, and in our tests on 54 other crystals with direct gaps over 1.2 eV, it missed the refractive index measured below the gap by 3% on average."}}, "run_times": {"this_property": ["Our DFT code, HSE06 single point with band energies (13 atoms, 45 k-points, bands at 4 k-points): 38 s on 16 vCPUs (AMD EPYC).", "Our DFT code, r²SCAN single point with independent-particle optics, 2 runs (13 atoms, 135 k-points): 12 s (1 k-point for the optics, 28 empty bands) and 1.9 min (38 empty bands) on 4 vCPUs (AMD EPYC).", "Together these used 18 vCPU-minutes."]}}